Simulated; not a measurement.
{"formula": "Sr2ZnRhO6", "space_group": "P2_1/c", "property": "effective masses", "method": {"name": "r²SCAN without spin–orbit coupling or phonons, as the bare bands' conductivity masses, averaged over each edge's carriers at 300 K", "program": "The DFT code and BoltzTraP2 26.3.1", "known_error": "We have no test on magnets or on bands as narrow as its holes', whose masses depend strongly on the functional, and whose real carriers often hop as small polarons."}, "notes": ["A carrier's mass is the harmonic mean over directions.", "The distance to the next band is the least at one k-point, among the states within 0.1 eV of the edge.", "The masses are averaged over magnetic domains.", "The moments are held in their order, which a real crystal may have lost at 300 K. Another order, even of nearly the same energy, can halve or double a heavy mass.", "The remaining notes are on the crystal's structure and ground state.", "r²SCAN can choose the wrong magnetic order, or give one to a crystal that really has none."], "caution": "Some of these results are doubtful; see the notes after them.", "structure": {"cell": {"a": 5.596, "b": 5.562, "c": 9.65, "beta": 125.36}, "sites": [["Sr", "4e", 0.2528, 0.0212, 0.7498], ["Zn", "2a", 0, 0, 0], ["Rh", "2d", 0.5, 0, 0.5], ["O", "4e", 0.2047, 0.0048, 0.2582], ["O", "4e", 0.2622, 0.7168, 0.0281], ["O", "4e", 0.3124, 0.2314, 0.0275]], "relaxed_in": "r²SCAN", "starting_structure": "a calculated one from the Alexandria database"}, "values": {"electron_mass_mₑ": 1.9, "electron_masses_by_direction_mₑ": {"at 5° from the normal to the ab plane": 1.3, "at 5° from a": 2.4, "along b": 2.4}, "electron_density_of_states_mass_mₑ": 2.3, "effective_density_of_conduction_states_at_300_K_per_cm3": 8.5e+19, "distance_to_the_next_conduction_band_of_its_spin_eV": 0.15, "hole_mass_mₑ": 3.2, "hole_masses_by_direction_mₑ": {"at 6° from the normal to the ab plane": 2.4, "along b": 3.5, "at 6° from a": 4.0}, "hole_density_of_states_mass_mₑ": 3.9, "effective_density_of_valence_states_at_300_K_per_cm3": 2e+20, "distance_to_the_next_valence_band_of_its_spin_eV": 0.0}, "ground_state": {"method": "r²SCAN", "program": "dft", "energy_above_hull_meV_per_atom": 0, "magnetic_order": "antiferromagnetic"}, "notes_on_the_results": {"notes": ["The gap of these bands, 0.49 eV, is well under HSE06's, 1.21, but HSE06 can overstate the gaps of such compounds, so either may be the nearer.", "The real crystal may be a metal, without these band edges.", "The magnetic cell is twice as large as the crystal's primitive cell. That folds the bands, so the next band can be the same one, brought from another wavevector.", "The remaining notes are on the crystal's structure and ground state.", "Without a U, the gap in r²SCAN of a compound with moments on an open d shell can be several times too narrow.", "The ground state leaves out spin–orbit coupling, which is strong on Rh, and can change or remove the moments, and with them the order and any gap."]}, "run_times": {"this_property": ["r²SCAN single point with band energies, 7 runs (40 atoms, 96 k-points, spin-polarised): from 72 s (bands at 56 k-points) to 5.1 min (bands at 160 k-points) on 16 vCPUs, summing to 17 min.", "BoltzTraP2, band interpolation and Boltzmann transport (40 atoms, 38 bands, 566 irreducible k-points): 11 s on 4 vCPUs (AMD EPYC).", "Together these used 4.6 vCPU-hours."]}}